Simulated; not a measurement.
{"formula": "Zr4NiGe", "space_group": "P4/mcc", "property": "electric field gradients and quadrupole couplings", "method": {"name": "r²SCAN", "program": "our DFT code", "known_error": "In our tests on 74 crystals, none a known magnet or with a U, 83 quadrupole couplings lay typically 10% from the measured ones, but small ones can be far off, and in four salts with nearly degenerate d orbitals Fe's Mössbauer splittings were mostly 1.6 to 3 times too large."}, "notes": ["The gradients are for atoms at rest. Vzz is the tensor's principal value of largest size. A coupling is the size of eQVzz/h, for the isotope's tabulated quadrupole moment Q (Stone, IAEA, INDC(NDS)-0833, 2021).", "The gradient at Ni is less sure than the known error says. In our repeats of gradients over 0.3 × 10²¹ V/m² that passed our other checks, our DFT code's and VASP's sizes differed by over a quarter at 17 of 48 sites of Ni and 12 of 44 of Ir, against 4% of all others.", "The gradients are those of the magnetic state, whose order, uneven filling of the orbitals or slight distortion can give a site a gradient or an asymmetry that the structure's symmetry forbids. Where it makes a site's atoms differ, the largest is given. An NQR line leaves out the hyperfine field of that order, which would split it."], "caution": "Some of these results are doubtful; see the notes after them.", "values": {"sites": {"Zr": {"Vzz_1e21_V_per_m2": 5.75, "asymmetry": 0.33, "isotope": "91Zr", "quadrupole_coupling_size_MHz": 24.5, "highest_NQR_line_MHz": 7.19}, "Ni": {"Vzz_1e21_V_per_m2": 2.27, "asymmetry": 0.0, "isotope": "61Ni", "quadrupole_coupling_size_MHz": 8.89, "highest_NQR_line_MHz": 4.44}, "Ge": {"Vzz_1e21_V_per_m2": 13.4, "asymmetry": 0.0, "Vzz_axis": "along c (towards a neighbouring Ge)", "isotope": "73Ge", "quadrupole_coupling_size_MHz": 63.4, "highest_NQR_line_MHz": 10.6}}}, "structure": {"cell": {"a": 6.574, "c": 5.372}, "sites": [["Zr", "8m", 0.1529, 0.3333, 0], ["Ni", "2a", 0, 0, 0.25], ["Ge", "2c", 0.5, 0.5, 0.25]], "relaxed_in": "r²SCAN", "starting_structure": "a calculated one from the Alexandria database"}, "ground_state": {"method": "r²SCAN", "program": "our DFT code", "energy_above_hull_meV_per_atom": 44, "magnetic_order": "ferromagnetic", "kind_of_order_is_decided_in_this_method": false}, "notes_on_the_results": {"notes": ["By Löwdin's projections, Ge's p orbital along the axis of Vzz holds 0.86 electrons, and the two across it 1.16 each on average. These counts move charge from anions to cations, so they compare only between sites with like neighbours, and to about 0.03 electron. In our tests such counts followed large changes of a gradient, but not always those of about 10%.", "At Zr and Ni, a coarser mesh of k-points may change the gradient by up to a quarter, or by 0.04 × 10²¹ V/m² where it is small.", "The remaining notes are on the crystal's structure and ground state.", "DFT often gives a metal weak moments that the real one lacks, so this one's may not be real."]}, "run_times": {"this_property": ["Our DFT code, r²SCAN single point with electric field gradients, 2 runs (12 atoms, spin-polarised): 37 s (384 k-points) and 82 s (784 k-points) on 16 vCPUs (Intel Xeon).", "Our DFT code, r²SCAN single point (12 atoms, 384 k-points, spin-polarised): 25 s on 16 vCPUs (AMD EPYC).", "Together these used 38 vCPU-minutes."]}}